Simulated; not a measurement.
{"series": "Core levels after adsorption of Zr(NEtMe)4 on the metals, nitrides and oxides that meet in selective deposition", "what_changes": "the surface", "about": "These values are gathered from the members' own records, and the series may have further members that aren't given here. A pair of members is compared in the methods that have both. The methods disagree on it if two put it in opposite orders, each by more than any stated margin, and it's otherwise too close to tell if one is within that margin. Signs are counted likewise. A percentage is null where the mean size is within the margin. Agreement between methods doesn't show that they're right.", "quantities": [{"quantity": "Zr 3d5/2 binding energy from the Fermi level, in eV", "methods_and_checks": ["Plane-wave PAW DFT in VASP 6.6.1, as the difference of total energies with and without a core hole, corrected on a surface for the hole's periodic images. Each functional takes the same structure, which r²SCAN+rVV10 in our DFT code relaxed, mostly from a learned potential's proposal. Each element's binding energies are tied to one measured line, so the functionals' agreement on their size shows little, and it's their changes between members that test them. The runs have a frozen core, and on our test molecules r²SCAN's 2p shifts of Al, Si, P and S were on average 6 to 7% larger than all-electron PySCF's, by up to 0.6 eV, and some metals' were off by as large a share or more. A small shift whose initial- and final-state parts nearly cancel can be off by a larger one. A member with unlike atoms of an element gives the sort that its note names. Unless the quantity names an element, that atom can be of another element from one member to the next, as the one that binds comes first. Outside metals each face has its own zero, its vacuum level, so a change of binding energy between faces includes that of their potentials, and spectra wouldn't show it as it stands. Members can differ in their site and coverage, and their own records have the known errors."], "members": [{"member": "bare Cu(111)", "note": "3d5/2 of Zr in Zr(NEtMe)4, bonded to 4 N, and to Cu of the surface; its sort is unchecked against measurements", "r²SCAN": 180.52, "RPBE": 180.38, "PBEsol": 180.21}, {"member": "bare Ru(0001)", "note": "3d5/2 of Zr in Zr(NEtMe)4, bonded to 4 N, and to 2 Ru of the surface; its sort is unchecked against measurements", "r²SCAN": 180.0, "RPBE": 179.87, "PBEsol": 179.77}, {"member": "bare Mo(110)", "note": "3d5/2 of Zr in Zr(NEtMe)4, bonded to 4 N; its sort is unchecked against measurements", "r²SCAN": 180.03, "RPBE": 179.93, "PBEsol": 179.85}], "agreement": {"margin": 0.1, "all methods": {"on_each_member's_sign": {"agree": 3, "disagree": 0}, "on_each_pair's_order": {"agree": 2, "disagree": 0, "too_close_to_tell": 1}}, "RPBE against r²SCAN": {"on_each_member's_sign": {"agree": 3, "disagree": 0}, "on_each_pair's_order": {"agree": 2, "disagree": 0, "too_close_to_tell": 1}, "mean_difference": -0.123, "mean_absolute_difference_as_percent_of_the_mean_size": 0.1, "mean_absolute_difference_in_changes_between_members_as_percent_of_their_mean_size": 7.7}, "PBEsol against r²SCAN": {"on_each_member's_sign": {"agree": 3, "disagree": 0}, "on_each_pair's_order": {"agree": 2, "disagree": 0, "too_close_to_tell": 1}, "mean_difference": -0.24, "mean_absolute_difference_as_percent_of_the_mean_size": 0.1, "mean_absolute_difference_in_changes_between_members_as_percent_of_their_mean_size": 25.0}}}, {"quantity": "shift from free Zr(NEtMe)4's Zr bonded to 4 N, in eV", "methods_and_checks": ["Plane-wave PAW DFT in VASP 6.6.1, as the difference of total energies with and without a core hole, corrected on a surface for the hole's periodic images. Each functional takes the same structure, which r²SCAN+rVV10 in our DFT code relaxed, mostly from a learned potential's proposal. Each element's binding energies are tied to one measured line, so the functionals' agreement on their size shows little, and it's their changes between members that test them. The runs have a frozen core, and on our test molecules r²SCAN's 2p shifts of Al, Si, P and S were on average 6 to 7% larger than all-electron PySCF's, by up to 0.6 eV, and some metals' were off by as large a share or more. A small shift whose initial- and final-state parts nearly cancel can be off by a larger one. A member with unlike atoms of an element gives the sort that its note names. Unless the quantity names an element, that atom can be of another element from one member to the next, as the one that binds comes first. Outside metals each face has its own zero, its vacuum level, so a change of binding energy between faces includes that of their potentials, and spectra wouldn't show it as it stands. Members can differ in their site and coverage, and their own records have the known errors."], "members": [{"member": "bare Cu(111)", "note": "3d5/2 of Zr in Zr(NEtMe)4, bonded to 4 N, and to Cu of the surface; counted from free Zr(NEtMe)4's Zr bonded to 4 N; its sort is unchecked against measurements", "r²SCAN": 0.22, "RPBE": 0.04, "PBEsol": 0.27}, {"member": "bare Ru(0001)", "note": "3d5/2 of Zr in Zr(NEtMe)4, bonded to 4 N, and to 2 Ru of the surface; counted from free Zr(NEtMe)4's Zr bonded to 4 N; its sort is unchecked against measurements", "r²SCAN": -0.11, "RPBE": -0.21, "PBEsol": 0.07}, {"member": "bare Mo(110)", "note": "3d5/2 of Zr in Zr(NEtMe)4, bonded to 4 N; counted from free Zr(NEtMe)4's Zr bonded to 4 N; its sort is unchecked against measurements", "r²SCAN": -0.49, "RPBE": -0.58, "PBEsol": -0.28}, {"member": "β-Si₃N₄(0001) with 6.0 NH₂ and 6.0 NH per nm²", "note": "3d5/2 of Zr in Zr(NEtMe)4 (which has no bond to the surface), bonded to 4 N; counted from free Zr(NEtMe)4's Zr bonded to 4 N; its sort is unchecked against measurements", "r²SCAN": -0.54, "HSE06": -0.54, "PBEsol": -0.57}, {"member": "hydroxylated α-Al₂O₃(0001), with 15.3 bridging OH per nm²", "note": "3d5/2 of Zr in Zr(NEtMe)4, bonded to 4 N, and to O of the surface; counted from free Zr(NEtMe)4's Zr bonded to 4 N; its sort is unchecked against measurements", "r²SCAN": -0.36, "HSE06": -0.36, "PBEsol": -0.38}, {"member": "amorphous SiO₂ with 4.1 OH per nm²", "note": "3d5/2 of Zr in Zr(NEtMe)4 (which has no bond to the surface), bonded to 4 N; counted from free Zr(NEtMe)4's Zr bonded to 4 N; its own record has a doubt; its sort is unchecked against measurements", "r²SCAN": 0.85, "HSE06": 0.87, "PBEsol": 0.82}, {"member": "α-cristobalite SiO₂(101) with 4.9 single silanols per nm²", "note": "3d5/2 of Zr in Zr(NEtMe)4 (which has no bond to the surface), bonded to 4 N; counted from free Zr(NEtMe)4's Zr bonded to 4 N; its own record has a doubt; its sort is unchecked against measurements", "r²SCAN": 0.31, "HSE06": 0.3, "PBEsol": 0.28}, {"member": "amorphous SiO₂ with 4.1 Si–CH₃ per nm²", "note": "3d5/2 of Zr in Zr(NEtMe)4 (which has no bond to the surface), bonded to 4 N; counted from free Zr(NEtMe)4's Zr bonded to 4 N; its sort is unchecked against measurements", "r²SCAN": -0.64, "HSE06": -0.64, "PBEsol": -0.68}, {"member": "α-cristobalite SiO₂(101) with 2.4 OSiMe₃ and 2.4 OH per nm²", "note": "3d5/2 of Zr in Zr(NEtMe)4 (which has no bond to the surface), bonded to 4 N; counted from free Zr(NEtMe)4's Zr bonded to 4 N; its sort is unchecked against measurements", "r²SCAN": -0.6, "HSE06": -0.61, "PBEsol": -0.63}], "agreement": {"margin": 0.1, "all methods": {"on_each_member's_sign": {"agree": 7, "disagree": 0, "too_close_to_tell": 2}, "on_each_pair's_order": {"agree": 30, "disagree": 0, "too_close_to_tell": 6}}, "PBEsol against r²SCAN": {"on_each_member's_sign": {"agree": 8, "disagree": 0, "too_close_to_tell": 1}, "on_each_pair's_order": {"agree": 30, "disagree": 0, "too_close_to_tell": 6}, "mean_difference": 0.0289, "mean_absolute_difference_as_percent_of_the_mean_size": 15.0, "mean_absolute_difference_in_changes_between_members_as_percent_of_their_mean_size": 17.0}, "HSE06 against r²SCAN": {"on_each_member's_sign": {"agree": 6, "disagree": 0}, "on_each_pair's_order": {"agree": 12, "disagree": 0, "too_close_to_tell": 3}, "mean_difference": 0.0, "mean_absolute_difference_as_percent_of_the_mean_size": 1.2, "mean_absolute_difference_in_changes_between_members_as_percent_of_their_mean_size": 1.7}, "RPBE against r²SCAN": {"on_each_member's_sign": {"agree": 2, "disagree": 0, "too_close_to_tell": 1}, "on_each_pair's_order": {"agree": 3, "disagree": 0}, "mean_difference": -0.123, "mean_absolute_difference_as_percent_of_the_mean_size": 45.1, "mean_absolute_difference_in_changes_between_members_as_percent_of_their_mean_size": 12.7}}}, {"quantity": "N 1s binding energy from the Fermi level, in eV", "methods_and_checks": ["Plane-wave PAW DFT in VASP 6.6.1, as the difference of total energies with and without a core hole, corrected on a surface for the hole's periodic images. Each functional takes the same structure, which r²SCAN+rVV10 in our DFT code relaxed, mostly from a learned potential's proposal. Each element's binding energies are tied to one measured line, so the functionals' agreement on their size shows little, and it's their changes between members that test them. The runs have a frozen core, and on our test molecules r²SCAN's 2p shifts of Al, Si, P and S were on average 6 to 7% larger than all-electron PySCF's, by up to 0.6 eV, and some metals' were off by as large a share or more. A small shift whose initial- and final-state parts nearly cancel can be off by a larger one. A member with unlike atoms of an element gives the sort that its note names. Unless the quantity names an element, that atom can be of another element from one member to the next, as the one that binds comes first. Outside metals each face has its own zero, its vacuum level, so a change of binding energy between faces includes that of their potentials, and spectra wouldn't show it as it stands. Members can differ in their site and coverage, and their own records have the known errors."], "members": [{"member": "bare Cu(111)", "note": "1s of N in Zr(NEtMe)4, bonded to 2 C and Zr, and to Cu of the surface; its sort is unchecked against measurements", "r²SCAN": 398.05, "RPBE": 398.1, "PBEsol": 398.2}, {"member": "bare Ru(0001)", "note": "1s of N in Zr(NEtMe)4, bonded to 2 C and Zr, and to Ru of the surface; its sort is unchecked against measurements", "r²SCAN": 398.53, "RPBE": 398.55, "PBEsol": 398.68}, {"member": "bare Mo(110)", "note": "1s of N in Zr(NEtMe)4, bonded to 2 C and Zr, and to Mo of the surface; its sort is unchecked against measurements", "r²SCAN": 398.55, "RPBE": 398.57, "PBEsol": 398.71}], "agreement": {"margin": 0.1, "all methods": {"on_each_member's_sign": {"agree": 3, "disagree": 0}, "on_each_pair's_order": {"agree": 2, "disagree": 0, "too_close_to_tell": 1}}, "RPBE against r²SCAN": {"on_each_member's_sign": {"agree": 3, "disagree": 0}, "on_each_pair's_order": {"agree": 2, "disagree": 0, "too_close_to_tell": 1}, "mean_difference": 0.03, "mean_absolute_difference_as_percent_of_the_mean_size": 0.0, "mean_absolute_difference_in_changes_between_members_as_percent_of_their_mean_size": 6.0}, "PBEsol against r²SCAN": {"on_each_member's_sign": {"agree": 3, "disagree": 0}, "on_each_pair's_order": {"agree": 2, "disagree": 0, "too_close_to_tell": 1}, "mean_difference": 0.153, "mean_absolute_difference_as_percent_of_the_mean_size": 0.0, "mean_absolute_difference_in_changes_between_members_as_percent_of_their_mean_size": 2.0}}}, {"quantity": "shift from free Zr(NEtMe)4's N bonded to 2 C and Zr, in eV", "methods_and_checks": ["Plane-wave PAW DFT in VASP 6.6.1, as the difference of total energies with and without a core hole, corrected on a surface for the hole's periodic images. Each functional takes the same structure, which r²SCAN+rVV10 in our DFT code relaxed, mostly from a learned potential's proposal. Each element's binding energies are tied to one measured line, so the functionals' agreement on their size shows little, and it's their changes between members that test them. The runs have a frozen core, and on our test molecules r²SCAN's 2p shifts of Al, Si, P and S were on average 6 to 7% larger than all-electron PySCF's, by up to 0.6 eV, and some metals' were off by as large a share or more. A small shift whose initial- and final-state parts nearly cancel can be off by a larger one. A member with unlike atoms of an element gives the sort that its note names. Unless the quantity names an element, that atom can be of another element from one member to the next, as the one that binds comes first. Outside metals each face has its own zero, its vacuum level, so a change of binding energy between faces includes that of their potentials, and spectra wouldn't show it as it stands. Members can differ in their site and coverage, and their own records have the known errors."], "members": [{"member": "bare Cu(111)", "note": "1s of N in Zr(NEtMe)4, bonded to 2 C and Zr, and to Cu of the surface; counted from free Zr(NEtMe)4's N bonded to 2 C and Zr; its sort is unchecked against measurements", "r²SCAN": 0.25, "RPBE": 0.1, "PBEsol": 0.28}, {"member": "bare Ru(0001)", "note": "1s of N in Zr(NEtMe)4, bonded to 2 C and Zr, and to Ru of the surface; counted from free Zr(NEtMe)4's N bonded to 2 C and Zr; its sort is unchecked against measurements", "r²SCAN": 0.93, "RPBE": 0.82, "PBEsol": 1.03}, {"member": "bare Mo(110)", "note": "1s of N in Zr(NEtMe)4, bonded to 2 C and Zr, and to Mo of the surface; counted from free Zr(NEtMe)4's N bonded to 2 C and Zr; its sort is unchecked against measurements", "r²SCAN": 0.53, "RPBE": 0.42, "PBEsol": 0.62}, {"member": "β-Si₃N₄(0001) with 6.0 NH₂ and 6.0 NH per nm²", "note": "1s of N in Zr(NEtMe)4 (which has no bond to the surface), bonded to 2 C and Zr; counted from free Zr(NEtMe)4's N bonded to 2 C and Zr; its sort is unchecked against measurements", "r²SCAN": -0.65, "HSE06": -0.63, "PBEsol": -0.67}, {"member": "hydroxylated α-Al₂O₃(0001), with 15.3 bridging OH per nm²", "note": "1s of N in Zr(NEtMe)4, bonded to 2 C and Zr; counted from free Zr(NEtMe)4's N bonded to 2 C and Zr; its sort is unchecked against measurements", "r²SCAN": -0.79, "HSE06": -0.77, "PBEsol": -0.79}, {"member": "amorphous SiO₂ with 4.1 OH per nm²", "note": "1s of N in Zr(NEtMe)4 (which has no bond to the surface), bonded to 2 C and Zr; counted from free Zr(NEtMe)4's N bonded to 2 C and Zr; its own record has a doubt; its sort is unchecked against measurements", "r²SCAN": 0.73, "HSE06": 0.77, "PBEsol": 0.7}, {"member": "α-cristobalite SiO₂(101) with 4.9 single silanols per nm²", "note": "1s of N in Zr(NEtMe)4 (which has no bond to the surface), bonded to 2 C and Zr; counted from free Zr(NEtMe)4's N bonded to 2 C and Zr; its own record has a doubt; its sort is unchecked against measurements", "r²SCAN": 0.28, "HSE06": 0.3, "PBEsol": 0.25}, {"member": "amorphous SiO₂ with 4.1 Si–CH₃ per nm²", "note": "1s of N in Zr(NEtMe)4 (which has no bond to the surface), bonded to 2 C and Zr; counted from free Zr(NEtMe)4's N bonded to 2 C and Zr; its sort is unchecked against measurements", "r²SCAN": -0.85, "HSE06": -0.85, "PBEsol": -0.9}, {"member": "α-cristobalite SiO₂(101) with 2.4 OSiMe₃ and 2.4 OH per nm²", "note": "1s of N in Zr(NEtMe)4 (which has no bond to the surface), bonded to 2 C and Zr; counted from free Zr(NEtMe)4's N bonded to 2 C and Zr; its sort is unchecked against measurements", "r²SCAN": -0.79, "HSE06": -0.78, "PBEsol": -0.82}], "agreement": {"margin": 0.1, "all methods": {"on_each_member's_sign": {"agree": 8, "disagree": 0, "too_close_to_tell": 1}, "on_each_pair's_order": {"agree": 31, "disagree": 0, "too_close_to_tell": 5}}, "PBEsol against r²SCAN": {"on_each_member's_sign": {"agree": 9, "disagree": 0}, "on_each_pair's_order": {"agree": 31, "disagree": 0, "too_close_to_tell": 5}, "mean_difference": 0.00667, "mean_absolute_difference_as_percent_of_the_mean_size": 6.6, "mean_absolute_difference_in_changes_between_members_as_percent_of_their_mean_size": 7.3}, "HSE06 against r²SCAN": {"on_each_member's_sign": {"agree": 6, "disagree": 0}, "on_each_pair's_order": {"agree": 12, "disagree": 0, "too_close_to_tell": 3}, "mean_difference": 0.0183, "mean_absolute_difference_as_percent_of_the_mean_size": 2.7, "mean_absolute_difference_in_changes_between_members_as_percent_of_their_mean_size": 2.0}, "RPBE against r²SCAN": {"on_each_member's_sign": {"agree": 2, "disagree": 0, "too_close_to_tell": 1}, "on_each_pair's_order": {"agree": 3, "disagree": 0}, "mean_difference": -0.123, "mean_absolute_difference_as_percent_of_the_mean_size": 21.6, "mean_absolute_difference_in_changes_between_members_as_percent_of_their_mean_size": 5.9}}}, {"quantity": "C 1s binding energy from the Fermi level, in eV", "methods_and_checks": ["Plane-wave PAW DFT in VASP 6.6.1, as the difference of total energies with and without a core hole, corrected on a surface for the hole's periodic images. Each functional takes the same structure, which r²SCAN+rVV10 in our DFT code relaxed, mostly from a learned potential's proposal. Each element's binding energies are tied to one measured line, so the functionals' agreement on their size shows little, and it's their changes between members that test them. The runs have a frozen core, and on our test molecules r²SCAN's 2p shifts of Al, Si, P and S were on average 6 to 7% larger than all-electron PySCF's, by up to 0.6 eV, and some metals' were off by as large a share or more. A small shift whose initial- and final-state parts nearly cancel can be off by a larger one. A member with unlike atoms of an element gives the sort that its note names. Unless the quantity names an element, that atom can be of another element from one member to the next, as the one that binds comes first. Outside metals each face has its own zero, its vacuum level, so a change of binding energy between faces includes that of their potentials, and spectra wouldn't show it as it stands. Members can differ in their site and coverage, and their own records have the known errors."], "members": [{"member": "bare Cu(111)", "note": "1s of C in Zr(NEtMe)4, bonded to 2 H, N and C; its sort is unchecked against measurements", "r²SCAN": 285.58, "RPBE": 285.59, "PBEsol": 285.53}, {"member": "bare Ru(0001)", "note": "1s of C in Zr(NEtMe)4, bonded to 2 H, N and C; the mean of 1 at 286.10 and 3 at 285.40 in r²SCAN; its own record has a doubt; its sort is unchecked against measurements. With a hole in every cell the work function is under 2 eV, so the species probably draws too many electrons.", "r²SCAN": 285.58, "RPBE": 285.52, "PBEsol": 285.51}, {"member": "bare Mo(110)", "note": "1s of C in Zr(NEtMe)4, bonded to 2 H, N and C; its sort is unchecked against measurements", "r²SCAN": 285.62, "RPBE": 285.56, "PBEsol": 285.55}], "agreement": {"margin": 0.1, "all methods": {"on_each_member's_sign": {"agree": 3, "disagree": 0}, "on_each_pair's_order": {"agree": 0, "disagree": 0, "too_close_to_tell": 3}}, "RPBE against r²SCAN": {"on_each_member's_sign": {"agree": 3, "disagree": 0}, "on_each_pair's_order": {"agree": 0, "disagree": 0, "too_close_to_tell": 3}, "mean_difference": -0.0367, "mean_absolute_difference_as_percent_of_the_mean_size": 0.0, "mean_absolute_difference_in_changes_between_members_as_percent_of_their_mean_size": null}, "PBEsol against r²SCAN": {"on_each_member's_sign": {"agree": 3, "disagree": 0}, "on_each_pair's_order": {"agree": 0, "disagree": 0, "too_close_to_tell": 3}, "mean_difference": -0.0633, "mean_absolute_difference_as_percent_of_the_mean_size": 0.0, "mean_absolute_difference_in_changes_between_members_as_percent_of_their_mean_size": null}}}, {"quantity": "shift from free Zr(NEtMe)4's C bonded to 2 H, N and C, in eV", "methods_and_checks": ["Plane-wave PAW DFT in VASP 6.6.1, as the difference of total energies with and without a core hole, corrected on a surface for the hole's periodic images. Each functional takes the same structure, which r²SCAN+rVV10 in our DFT code relaxed, mostly from a learned potential's proposal. Each element's binding energies are tied to one measured line, so the functionals' agreement on their size shows little, and it's their changes between members that test them. The runs have a frozen core, and on our test molecules r²SCAN's 2p shifts of Al, Si, P and S were on average 6 to 7% larger than all-electron PySCF's, by up to 0.6 eV, and some metals' were off by as large a share or more. A small shift whose initial- and final-state parts nearly cancel can be off by a larger one. A member with unlike atoms of an element gives the sort that its note names. Unless the quantity names an element, that atom can be of another element from one member to the next, as the one that binds comes first. Outside metals each face has its own zero, its vacuum level, so a change of binding energy between faces includes that of their potentials, and spectra wouldn't show it as it stands. Members can differ in their site and coverage, and their own records have the known errors."], "members": [{"member": "bare Cu(111)", "note": "1s of C in Zr(NEtMe)4, bonded to 2 H, N and C; counted from free Zr(NEtMe)4's C bonded to 2 H, N and C; its sort is unchecked against measurements", "r²SCAN": -0.34, "RPBE": -0.49, "PBEsol": -0.34}, {"member": "bare Ru(0001)", "note": "1s of C in Zr(NEtMe)4, bonded to 2 H, N and C; the mean of 1 at 0.36 and 3 at -0.32 in r²SCAN; counted from free Zr(NEtMe)4's C bonded to 2 H, N and C; its own record has a doubt; its sort is unchecked against measurements. With a hole in every cell the work function is under 2 eV, so the species probably draws too many electrons.", "r²SCAN": -0.15, "RPBE": -0.31, "PBEsol": -0.12}, {"member": "bare Mo(110)", "note": "1s of C in Zr(NEtMe)4, bonded to 2 H, N and C; counted from free Zr(NEtMe)4's C bonded to 2 H, N and C; its sort is unchecked against measurements", "r²SCAN": -0.53, "RPBE": -0.69, "PBEsol": -0.51}, {"member": "β-Si₃N₄(0001) with 6.0 NH₂ and 6.0 NH per nm²", "note": "1s of C in Zr(NEtMe)4 (which has no bond to the surface), bonded to 2 H, N and C; counted from free Zr(NEtMe)4's C bonded to 2 H, N and C; its sort is unchecked against measurements", "r²SCAN": -0.59, "HSE06": -0.59, "PBEsol": -0.62}, {"member": "hydroxylated α-Al₂O₃(0001), with 15.3 bridging OH per nm²", "note": "1s of C in Zr(NEtMe)4, bonded to 2 H, N and C; counted from free Zr(NEtMe)4's C bonded to 2 H, N and C; its sort is unchecked against measurements", "r²SCAN": -1.0, "HSE06": -1.01, "PBEsol": -1.01}, {"member": "amorphous SiO₂ with 4.1 OH per nm²", "note": "1s of C in Zr(NEtMe)4 (which has no bond to the surface), bonded to 2 H, N and C; counted from free Zr(NEtMe)4's C bonded to 2 H, N and C; its own record has a doubt; its sort is unchecked against measurements", "r²SCAN": 0.14, "HSE06": 0.14, "PBEsol": 0.08}, {"member": "α-cristobalite SiO₂(101) with 4.9 single silanols per nm²", "note": "1s of C in Zr(NEtMe)4 (which has no bond to the surface), bonded to 2 H, N and C; counted from free Zr(NEtMe)4's C bonded to 2 H, N and C; its own record has a doubt; its sort is unchecked against measurements", "r²SCAN": 0.17, "HSE06": 0.16, "PBEsol": 0.14}, {"member": "amorphous SiO₂ with 4.1 Si–CH₃ per nm²", "note": "1s of C in Zr(NEtMe)4 (which has no bond to the surface), bonded to 2 H, N and C; counted from free Zr(NEtMe)4's C bonded to 2 H, N and C; its sort is unchecked against measurements", "r²SCAN": -0.76, "HSE06": -0.76, "PBEsol": -0.79}, {"member": "α-cristobalite SiO₂(101) with 2.4 OSiMe₃ and 2.4 OH per nm²", "note": "1s of C in Zr(NEtMe)4 (which has no bond to the surface), bonded to 2 H, N and C; counted from free Zr(NEtMe)4's C bonded to 2 H, N and C; its sort is unchecked against measurements", "r²SCAN": -0.6, "HSE06": -0.6, "PBEsol": -0.64}], "agreement": {"margin": 0.1, "all methods": {"on_each_member's_sign": {"agree": 8, "disagree": 0, "too_close_to_tell": 1}, "on_each_pair's_order": {"agree": 32, "disagree": 0, "too_close_to_tell": 4}}, "PBEsol against r²SCAN": {"on_each_member's_sign": {"agree": 8, "disagree": 0, "too_close_to_tell": 1}, "on_each_pair's_order": {"agree": 32, "disagree": 0, "too_close_to_tell": 4}, "mean_difference": -0.0167, "mean_absolute_difference_as_percent_of_the_mean_size": 5.8, "mean_absolute_difference_in_changes_between_members_as_percent_of_their_mean_size": 7.3}, "HSE06 against r²SCAN": {"on_each_member's_sign": {"agree": 6, "disagree": 0}, "on_each_pair's_order": {"agree": 13, "disagree": 0, "too_close_to_tell": 2}, "mean_difference": -0.00333, "mean_absolute_difference_as_percent_of_the_mean_size": 0.6, "mean_absolute_difference_in_changes_between_members_as_percent_of_their_mean_size": 0.9}, "RPBE against r²SCAN": {"on_each_member's_sign": {"agree": 3, "disagree": 0}, "on_each_pair's_order": {"agree": 3, "disagree": 0}, "mean_difference": -0.157, "mean_absolute_difference_as_percent_of_the_mean_size": 46.1, "mean_absolute_difference_in_changes_between_members_as_percent_of_their_mean_size": 2.6}}}, {"quantity": "shift from free Zr(NEtMe)4's C bonded to 3 H and N, in eV", "methods_and_checks": ["Plane-wave PAW DFT in VASP 6.6.1, as the difference of total energies with and without a core hole, corrected on a surface for the hole's periodic images. Each functional takes the same structure, which r²SCAN+rVV10 in our DFT code relaxed, mostly from a learned potential's proposal. Each element's binding energies are tied to one measured line, so the functionals' agreement on their size shows little, and it's their changes between members that test them. The runs have a frozen core, and on our test molecules r²SCAN's 2p shifts of Al, Si, P and S were on average 6 to 7% larger than all-electron PySCF's, by up to 0.6 eV, and some metals' were off by as large a share or more. A small shift whose initial- and final-state parts nearly cancel can be off by a larger one. A member with unlike atoms of an element gives the sort that its note names. Unless the quantity names an element, that atom can be of another element from one member to the next, as the one that binds comes first. Outside metals each face has its own zero, its vacuum level, so a change of binding energy between faces includes that of their potentials, and spectra wouldn't show it as it stands. Members can differ in their site and coverage, and their own records have the known errors."], "members": [{"member": "bare Cu(111)", "note": "1s of C in Zr(NEtMe)4, bonded to 3 H and N; counted from free Zr(NEtMe)4's C bonded to 3 H and N (the mean of 4 such atoms, at 290.77 eV in r²SCAN, which lie from 290.72 to 290.89); its sort is unchecked against measurements", "r²SCAN": -0.62, "RPBE": -0.78, "PBEsol": -0.61}, {"member": "bare Ru(0001)", "note": "1s of C in Zr(NEtMe)4, bonded to 3 H and N; counted from free Zr(NEtMe)4's C bonded to 3 H and N (the mean of 4 such atoms, at 290.77 eV in r²SCAN, which lie from 290.72 to 290.89); its sort is unchecked against measurements", "r²SCAN": -0.35, "RPBE": -0.51, "PBEsol": -0.31}, {"member": "bare Mo(110)", "note": "1s of C in Zr(NEtMe)4, bonded to 3 H and N; counted from free Zr(NEtMe)4's C bonded to 3 H and N (the mean of 4 such atoms, at 290.77 eV in r²SCAN, which lie from 290.72 to 290.89); its sort is unchecked against measurements", "r²SCAN": -0.55, "RPBE": -0.73, "PBEsol": -0.53}, {"member": "β-Si₃N₄(0001) with 6.0 NH₂ and 6.0 NH per nm²", "note": "1s of C in Zr(NEtMe)4 (which has no bond to the surface), bonded to 3 H and N; counted from free Zr(NEtMe)4's C bonded to 3 H and N (the mean of 4 such atoms, at 290.77 eV in r²SCAN, which lie from 290.72 to 290.89); its sort is unchecked against measurements", "r²SCAN": -1.11, "HSE06": -1.11, "PBEsol": -1.15}, {"member": "hydroxylated α-Al₂O₃(0001), with 15.3 bridging OH per nm²", "note": "1s of C in Zr(NEtMe)4, bonded to 3 H and N; counted from free Zr(NEtMe)4's C bonded to 3 H and N (the mean of 4 such atoms, at 290.77 eV in r²SCAN, which lie from 290.72 to 290.89); its sort is unchecked against measurements", "r²SCAN": -1.06, "HSE06": -1.07, "PBEsol": -1.06}, {"member": "amorphous SiO₂ with 4.1 OH per nm²", "note": "1s of C in Zr(NEtMe)4 (which has no bond to the surface), bonded to 3 H and N; counted from free Zr(NEtMe)4's C bonded to 3 H and N (the mean of 4 such atoms, at 290.77 eV in r²SCAN, which lie from 290.72 to 290.89); its own record has a doubt; its sort is unchecked against measurements", "r²SCAN": 0.26, "HSE06": 0.26, "PBEsol": 0.22}, {"member": "α-cristobalite SiO₂(101) with 4.9 single silanols per nm²", "note": "1s of C in Zr(NEtMe)4 (which has no bond to the surface), bonded to 3 H and N; counted from free Zr(NEtMe)4's C bonded to 3 H and N (the mean of 4 such atoms, at 290.77 eV in r²SCAN, which lie from 290.72 to 290.89); its own record has a doubt; its sort is unchecked against measurements", "r²SCAN": 0.1, "HSE06": 0.08, "PBEsol": 0.07}, {"member": "amorphous SiO₂ with 4.1 Si–CH₃ per nm²", "note": "1s of C in Zr(NEtMe)4 (which has no bond to the surface), bonded to 3 H and N; counted from free Zr(NEtMe)4's C bonded to 3 H and N (the mean of 4 such atoms, at 290.77 eV in r²SCAN, which lie from 290.72 to 290.89); its sort is unchecked against measurements", "r²SCAN": -0.71, "HSE06": -0.71, "PBEsol": -0.74}, {"member": "α-cristobalite SiO₂(101) with 2.4 OSiMe₃ and 2.4 OH per nm²", "note": "1s of C in Zr(NEtMe)4 (which has no bond to the surface), bonded to 3 H and N; counted from free Zr(NEtMe)4's C bonded to 3 H and N; its sort is unchecked against measurements. Of its like atoms that share a line, only the one with the hole gives the shift. They differ in the gas, so a step to another member can include a change of atom.", "r²SCAN": -0.72, "HSE06": -0.73, "PBEsol": -0.75}], "agreement": {"margin": 0.1, "all methods": {"on_each_member's_sign": {"agree": 8, "disagree": 0, "too_close_to_tell": 1}, "on_each_pair's_order": {"agree": 31, "disagree": 0, "too_close_to_tell": 5}}, "PBEsol against r²SCAN": {"on_each_member's_sign": {"agree": 8, "disagree": 0, "too_close_to_tell": 1}, "on_each_pair's_order": {"agree": 31, "disagree": 0, "too_close_to_tell": 5}, "mean_difference": -0.0111, "mean_absolute_difference_as_percent_of_the_mean_size": 4.4, "mean_absolute_difference_in_changes_between_members_as_percent_of_their_mean_size": 6.2}, "HSE06 against r²SCAN": {"on_each_member's_sign": {"agree": 5, "disagree": 0, "too_close_to_tell": 1}, "on_each_pair's_order": {"agree": 13, "disagree": 0, "too_close_to_tell": 2}, "mean_difference": -0.00667, "mean_absolute_difference_as_percent_of_the_mean_size": 1.0, "mean_absolute_difference_in_changes_between_members_as_percent_of_their_mean_size": 1.4}, "RPBE against r²SCAN": {"on_each_member's_sign": {"agree": 3, "disagree": 0}, "on_each_pair's_order": {"agree": 2, "disagree": 0, "too_close_to_tell": 1}, "mean_difference": -0.167, "mean_absolute_difference_as_percent_of_the_mean_size": 32.9, "mean_absolute_difference_in_changes_between_members_as_percent_of_their_mean_size": 7.4}}}, {"quantity": "shift from free Zr(NEtMe)4's C bonded to 3 H and C, in eV", "methods_and_checks": ["Plane-wave PAW DFT in VASP 6.6.1, as the difference of total energies with and without a core hole, corrected on a surface for the hole's periodic images. Each functional takes the same structure, which r²SCAN+rVV10 in our DFT code relaxed, mostly from a learned potential's proposal. Each element's binding energies are tied to one measured line, so the functionals' agreement on their size shows little, and it's their changes between members that test them. The runs have a frozen core, and on our test molecules r²SCAN's 2p shifts of Al, Si, P and S were on average 6 to 7% larger than all-electron PySCF's, by up to 0.6 eV, and some metals' were off by as large a share or more. A small shift whose initial- and final-state parts nearly cancel can be off by a larger one. A member with unlike atoms of an element gives the sort that its note names. Unless the quantity names an element, that atom can be of another element from one member to the next, as the one that binds comes first. Outside metals each face has its own zero, its vacuum level, so a change of binding energy between faces includes that of their potentials, and spectra wouldn't show it as it stands. Members can differ in their site and coverage, and their own records have the known errors."], "members": [{"member": "bare Cu(111)", "note": "1s of C in Zr(NEtMe)4, bonded to 3 H and C; counted from free Zr(NEtMe)4's C bonded to 3 H and C; its own record has a doubt; its sort is unchecked against measurements. With a hole in every cell the work function is under 2 eV, so the species probably draws too many electrons.", "r²SCAN": 0.47, "RPBE": 0.21, "PBEsol": 0.44}, {"member": "bare Ru(0001)", "note": "1s of C in Zr(NEtMe)4, bonded to 3 H and C; counted from free Zr(NEtMe)4's C bonded to 3 H and C; its sort is unchecked against measurements", "r²SCAN": -0.32, "RPBE": -0.49, "PBEsol": -0.31}, {"member": "bare Mo(110)", "note": "1s of C in Zr(NEtMe)4, bonded to 3 H and C; counted from free Zr(NEtMe)4's C bonded to 3 H and C; its own record has a doubt; its sort is unchecked against measurements", "r²SCAN": -0.01, "RPBE": -0.18, "PBEsol": 0.01}, {"member": "β-Si₃N₄(0001) with 6.0 NH₂ and 6.0 NH per nm²", "note": "1s of C in Zr(NEtMe)4 (which has no bond to the surface), bonded to 3 H and C; counted from free Zr(NEtMe)4's C bonded to 3 H and C; its sort is unchecked against measurements", "r²SCAN": -0.81, "HSE06": -0.8, "PBEsol": -0.83}, {"member": "hydroxylated α-Al₂O₃(0001), with 15.3 bridging OH per nm²", "note": "1s of C in Zr(NEtMe)4, bonded to 3 H and C; counted from free Zr(NEtMe)4's C bonded to 3 H and C; its sort is unchecked against measurements", "r²SCAN": -1.08, "HSE06": -1.08, "PBEsol": -1.08}, {"member": "amorphous SiO₂ with 4.1 OH per nm²", "note": "1s of C in Zr(NEtMe)4 (which has no bond to the surface), bonded to 3 H and C; the mean of 2 at 0.02 and 2 at 0.53 in r²SCAN; counted from free Zr(NEtMe)4's C bonded to 3 H and C; its own record has a doubt; its sort is unchecked against measurements", "r²SCAN": 0.28, "HSE06": 0.29, "PBEsol": 0.27}, {"member": "α-cristobalite SiO₂(101) with 4.9 single silanols per nm²", "note": "1s of C in Zr(NEtMe)4 (which has no bond to the surface), bonded to 3 H and C; the mean of 3 at -0.18 and 1 at 0.39 in r²SCAN; counted from free Zr(NEtMe)4's C bonded to 3 H and C; its own record has a doubt; its sort is unchecked against measurements", "r²SCAN": -0.04, "HSE06": -0.03, "PBEsol": -0.1}, {"member": "amorphous SiO₂ with 4.1 Si–CH₃ per nm²", "note": "1s of C in Zr(NEtMe)4 (which has no bond to the surface), bonded to 3 H and C; counted from free Zr(NEtMe)4's C bonded to 3 H and C; its sort is unchecked against measurements", "r²SCAN": -0.85, "HSE06": -0.84, "PBEsol": -0.86}, {"member": "α-cristobalite SiO₂(101) with 2.4 OSiMe₃ and 2.4 OH per nm²", "note": "1s of C in Zr(NEtMe)4 (which has no bond to the surface), bonded to 3 H and C; counted from free Zr(NEtMe)4's C bonded to 3 H and C; its sort is unchecked against measurements", "r²SCAN": -0.6, "HSE06": -0.61, "PBEsol": -0.63}], "agreement": {"margin": 0.1, "all methods": {"on_each_member's_sign": {"agree": 7, "disagree": 0, "too_close_to_tell": 2}, "on_each_pair's_order": {"agree": 34, "disagree": 0, "too_close_to_tell": 2}}, "PBEsol against r²SCAN": {"on_each_member's_sign": {"agree": 7, "disagree": 0, "too_close_to_tell": 2}, "on_each_pair's_order": {"agree": 34, "disagree": 0, "too_close_to_tell": 2}, "mean_difference": -0.0144, "mean_absolute_difference_as_percent_of_the_mean_size": 4.3, "mean_absolute_difference_in_changes_between_members_as_percent_of_their_mean_size": 4.3}, "HSE06 against r²SCAN": {"on_each_member's_sign": {"agree": 5, "disagree": 0, "too_close_to_tell": 1}, "on_each_pair's_order": {"agree": 14, "disagree": 0, "too_close_to_tell": 1}, "mean_difference": 0.005, "mean_absolute_difference_as_percent_of_the_mean_size": 1.4, "mean_absolute_difference_in_changes_between_members_as_percent_of_their_mean_size": 1.4}, "RPBE against r²SCAN": {"on_each_member's_sign": {"agree": 2, "disagree": 0, "too_close_to_tell": 1}, "on_each_pair's_order": {"agree": 3, "disagree": 0}, "mean_difference": -0.2, "mean_absolute_difference_as_percent_of_the_mean_size": 75.0, "mean_absolute_difference_in_changes_between_members_as_percent_of_their_mean_size": 11.4}}}, {"quantity": "shift from the substrate's own line, of a surface atom that the species has changed, in eV", "methods_and_checks": ["Plane-wave PAW DFT in VASP 6.6.1, as the difference of total energies with and without a core hole, corrected on a surface for the hole's periodic images. Each functional takes the same structure, which r²SCAN+rVV10 in our DFT code relaxed, mostly from a learned potential's proposal. Each element's binding energies are tied to one measured line, so the functionals' agreement on their size shows little, and it's their changes between members that test them. The runs have a frozen core, and on our test molecules r²SCAN's 2p shifts of Al, Si, P and S were on average 6 to 7% larger than all-electron PySCF's, by up to 0.6 eV, and some metals' were off by as large a share or more. A small shift whose initial- and final-state parts nearly cancel can be off by a larger one. A member with unlike atoms of an element gives the sort that its note names. Unless the quantity names an element, that atom can be of another element from one member to the next, as the one that binds comes first. Outside metals each face has its own zero, its vacuum level, so a change of binding energy between faces includes that of their potentials, and spectra wouldn't show it as it stands. Members can differ in their site and coverage, and their own records have the known errors."], "members": [{"member": "bare Cu(111)", "note": "2p3/2 of surface Cu bonded to 9 Cu, and to N of the species; its sort is unchecked against measurements", "r²SCAN": -0.24, "RPBE": -0.25, "PBEsol": -0.25}, {"member": "bare Ru(0001)", "note": "3d5/2 of surface Ru bonded to 9 Ru, and to N and Zr of the species; its sort is unchecked against measurements", "r²SCAN": -0.28, "RPBE": -0.27, "PBEsol": -0.25}, {"member": "bare Mo(110)", "note": "3d5/2 of surface Mo bonded to 10 Mo, and to N of the species; its sort is unchecked against measurements", "r²SCAN": -0.12, "RPBE": -0.13, "PBEsol": -0.12}, {"member": "hydroxylated α-Al₂O₃(0001), with 15.3 bridging OH per nm²", "note": "1s of surface O bonded to H and 2 Al, and to Zr of the species; its sort is unchecked against measurements", "r²SCAN": 1.24, "HSE06": 1.27, "PBEsol": 1.08}], "agreement": {"margin": 0.1, "all methods": {"on_each_member's_sign": {"agree": 4, "disagree": 0}, "on_each_pair's_order": {"agree": 5, "disagree": 0, "too_close_to_tell": 1}}, "PBEsol against r²SCAN": {"on_each_member's_sign": {"agree": 4, "disagree": 0}, "on_each_pair's_order": {"agree": 5, "disagree": 0, "too_close_to_tell": 1}, "mean_difference": -0.035, "mean_absolute_difference_as_percent_of_the_mean_size": 10.6, "mean_absolute_difference_in_changes_between_members_as_percent_of_their_mean_size": 12.4}, "RPBE against r²SCAN": {"on_each_member's_sign": {"agree": 3, "disagree": 0}, "on_each_pair's_order": {"agree": 2, "disagree": 0, "too_close_to_tell": 1}, "mean_difference": -0.00333, "mean_absolute_difference_as_percent_of_the_mean_size": 4.7, "mean_absolute_difference_in_changes_between_members_as_percent_of_their_mean_size": 12.5}}}, {"quantity": "Zr 3d5/2 binding energy from the clean face's vacuum level, in eV", "methods_and_checks": ["Plane-wave PAW DFT in VASP 6.6.1, as the difference of total energies with and without a core hole, corrected on a surface for the hole's periodic images. Each functional takes the same structure, which r²SCAN+rVV10 in our DFT code relaxed, mostly from a learned potential's proposal. Each element's binding energies are tied to one measured line, so the functionals' agreement on their size shows little, and it's their changes between members that test them. The runs have a frozen core, and on our test molecules r²SCAN's 2p shifts of Al, Si, P and S were on average 6 to 7% larger than all-electron PySCF's, by up to 0.6 eV, and some metals' were off by as large a share or more. A small shift whose initial- and final-state parts nearly cancel can be off by a larger one. A member with unlike atoms of an element gives the sort that its note names. Unless the quantity names an element, that atom can be of another element from one member to the next, as the one that binds comes first. Outside metals each face has its own zero, its vacuum level, so a change of binding energy between faces includes that of their potentials, and spectra wouldn't show it as it stands. Members can differ in their site and coverage, and their own records have the known errors."], "members": [{"member": "β-Si₃N₄(0001) with 6.0 NH₂ and 6.0 NH per nm²", "note": "3d5/2 of Zr in Zr(NEtMe)4 (which has no bond to the surface), bonded to 4 N; its sort is unchecked against measurements", "r²SCAN": 184.61, "HSE06": 184.61, "PBEsol": 184.3}, {"member": "hydroxylated α-Al₂O₃(0001), with 15.3 bridging OH per nm²", "note": "3d5/2 of Zr in Zr(NEtMe)4, bonded to 4 N, and to O of the surface; its sort is unchecked against measurements", "r²SCAN": 184.79, "HSE06": 184.8, "PBEsol": 184.49}, {"member": "amorphous SiO₂ with 4.1 OH per nm²", "note": "3d5/2 of Zr in Zr(NEtMe)4 (which has no bond to the surface), bonded to 4 N; its own record has a doubt; its sort is unchecked against measurements", "r²SCAN": 186.0, "HSE06": 186.02, "PBEsol": 185.69}, {"member": "α-cristobalite SiO₂(101) with 4.9 single silanols per nm²", "note": "3d5/2 of Zr in Zr(NEtMe)4 (which has no bond to the surface), bonded to 4 N; its own record has a doubt; its sort is unchecked against measurements", "r²SCAN": 185.46, "HSE06": 185.46, "PBEsol": 185.14}, {"member": "amorphous SiO₂ with 4.1 Si–CH₃ per nm²", "note": "3d5/2 of Zr in Zr(NEtMe)4 (which has no bond to the surface), bonded to 4 N; its sort is unchecked against measurements", "r²SCAN": 184.51, "HSE06": 184.51, "PBEsol": 184.19}, {"member": "α-cristobalite SiO₂(101) with 2.4 OSiMe₃ and 2.4 OH per nm²", "note": "3d5/2 of Zr in Zr(NEtMe)4 (which has no bond to the surface), bonded to 4 N; its sort is unchecked against measurements", "r²SCAN": 184.55, "HSE06": 184.54, "PBEsol": 184.24}], "agreement": {"margin": 0.1, "all methods": {"on_each_member's_sign": {"agree": 6, "disagree": 0}, "on_each_pair's_order": {"agree": 12, "disagree": 0, "too_close_to_tell": 3}}, "HSE06 against r²SCAN": {"on_each_member's_sign": {"agree": 6, "disagree": 0}, "on_each_pair's_order": {"agree": 12, "disagree": 0, "too_close_to_tell": 3}, "mean_difference": 0.00333, "mean_absolute_difference_as_percent_of_the_mean_size": 0.0, "mean_absolute_difference_in_changes_between_members_as_percent_of_their_mean_size": 1.7}, "PBEsol against r²SCAN": {"on_each_member's_sign": {"agree": 6, "disagree": 0}, "on_each_pair's_order": {"agree": 12, "disagree": 0, "too_close_to_tell": 3}, "mean_difference": -0.312, "mean_absolute_difference_as_percent_of_the_mean_size": 0.2, "mean_absolute_difference_in_changes_between_members_as_percent_of_their_mean_size": 1.3}}}, {"quantity": "N 1s binding energy from the clean face's vacuum level, in eV", "methods_and_checks": ["Plane-wave PAW DFT in VASP 6.6.1, as the difference of total energies with and without a core hole, corrected on a surface for the hole's periodic images. Each functional takes the same structure, which r²SCAN+rVV10 in our DFT code relaxed, mostly from a learned potential's proposal. Each element's binding energies are tied to one measured line, so the functionals' agreement on their size shows little, and it's their changes between members that test them. The runs have a frozen core, and on our test molecules r²SCAN's 2p shifts of Al, Si, P and S were on average 6 to 7% larger than all-electron PySCF's, by up to 0.6 eV, and some metals' were off by as large a share or more. A small shift whose initial- and final-state parts nearly cancel can be off by a larger one. A member with unlike atoms of an element gives the sort that its note names. Unless the quantity names an element, that atom can be of another element from one member to the next, as the one that binds comes first. Outside metals each face has its own zero, its vacuum level, so a change of binding energy between faces includes that of their potentials, and spectra wouldn't show it as it stands. Members can differ in their site and coverage, and their own records have the known errors."], "members": [{"member": "β-Si₃N₄(0001) with 6.0 NH₂ and 6.0 NH per nm²", "note": "1s of N in Zr(NEtMe)4 (which has no bond to the surface), bonded to 2 C and Zr; its sort is unchecked against measurements", "r²SCAN": 402.0, "HSE06": 402.04, "PBEsol": 402.16}, {"member": "hydroxylated α-Al₂O₃(0001), with 15.3 bridging OH per nm²", "note": "1s of N in Zr(NEtMe)4, bonded to 2 C and Zr; its sort is unchecked against measurements", "r²SCAN": 401.86, "HSE06": 401.9, "PBEsol": 402.04}, {"member": "amorphous SiO₂ with 4.1 OH per nm²", "note": "1s of N in Zr(NEtMe)4 (which has no bond to the surface), bonded to 2 C and Zr; its own record has a doubt; its sort is unchecked against measurements", "r²SCAN": 403.38, "HSE06": 403.44, "PBEsol": 403.53}, {"member": "α-cristobalite SiO₂(101) with 4.9 single silanols per nm²", "note": "1s of N in Zr(NEtMe)4 (which has no bond to the surface), bonded to 2 C and Zr; its own record has a doubt; its sort is unchecked against measurements", "r²SCAN": 402.93, "HSE06": 402.98, "PBEsol": 403.08}, {"member": "amorphous SiO₂ with 4.1 Si–CH₃ per nm²", "note": "1s of N in Zr(NEtMe)4 (which has no bond to the surface), bonded to 2 C and Zr; its sort is unchecked against measurements", "r²SCAN": 401.8, "HSE06": 401.82, "PBEsol": 401.93}, {"member": "α-cristobalite SiO₂(101) with 2.4 OSiMe₃ and 2.4 OH per nm²", "note": "1s of N in Zr(NEtMe)4 (which has no bond to the surface), bonded to 2 C and Zr; its sort is unchecked against measurements", "r²SCAN": 401.86, "HSE06": 401.89, "PBEsol": 402.01}], "agreement": {"margin": 0.1, "all methods": {"on_each_member's_sign": {"agree": 6, "disagree": 0}, "on_each_pair's_order": {"agree": 12, "disagree": 0, "too_close_to_tell": 3}}, "HSE06 against r²SCAN": {"on_each_member's_sign": {"agree": 6, "disagree": 0}, "on_each_pair's_order": {"agree": 12, "disagree": 0, "too_close_to_tell": 3}, "mean_difference": 0.04, "mean_absolute_difference_as_percent_of_the_mean_size": 0.0, "mean_absolute_difference_in_changes_between_members_as_percent_of_their_mean_size": 2.3}, "PBEsol against r²SCAN": {"on_each_member's_sign": {"agree": 6, "disagree": 0}, "on_each_pair's_order": {"agree": 12, "disagree": 0, "too_close_to_tell": 3}, "mean_difference": 0.153, "mean_absolute_difference_as_percent_of_the_mean_size": 0.0, "mean_absolute_difference_in_changes_between_members_as_percent_of_their_mean_size": 2.5}}}, {"quantity": "C 1s binding energy from the clean face's vacuum level, in eV", "methods_and_checks": ["Plane-wave PAW DFT in VASP 6.6.1, as the difference of total energies with and without a core hole, corrected on a surface for the hole's periodic images. Each functional takes the same structure, which r²SCAN+rVV10 in our DFT code relaxed, mostly from a learned potential's proposal. Each element's binding energies are tied to one measured line, so the functionals' agreement on their size shows little, and it's their changes between members that test them. The runs have a frozen core, and on our test molecules r²SCAN's 2p shifts of Al, Si, P and S were on average 6 to 7% larger than all-electron PySCF's, by up to 0.6 eV, and some metals' were off by as large a share or more. A small shift whose initial- and final-state parts nearly cancel can be off by a larger one. A member with unlike atoms of an element gives the sort that its note names. Unless the quantity names an element, that atom can be of another element from one member to the next, as the one that binds comes first. Outside metals each face has its own zero, its vacuum level, so a change of binding energy between faces includes that of their potentials, and spectra wouldn't show it as it stands. Members can differ in their site and coverage, and their own records have the known errors."], "members": [{"member": "β-Si₃N₄(0001) with 6.0 NH₂ and 6.0 NH per nm²", "note": "1s of C in Zr(NEtMe)4 (which has no bond to the surface), bonded to 3 H and N; its sort is unchecked against measurements", "r²SCAN": 289.67, "HSE06": 289.69, "PBEsol": 289.6}, {"member": "hydroxylated α-Al₂O₃(0001), with 15.3 bridging OH per nm²", "note": "1s of C in Zr(NEtMe)4, bonded to 3 H and N; its sort is unchecked against measurements", "r²SCAN": 289.71, "HSE06": 289.73, "PBEsol": 289.69}, {"member": "amorphous SiO₂ with 4.1 OH per nm²", "note": "1s of C in Zr(NEtMe)4 (which has no bond to the surface), bonded to 2 H, N and C; its own record has a doubt; its sort is unchecked against measurements", "r²SCAN": 290.92, "HSE06": 290.96, "PBEsol": 290.87}, {"member": "α-cristobalite SiO₂(101) with 4.9 single silanols per nm²", "note": "1s of C in Zr(NEtMe)4 (which has no bond to the surface), bonded to 3 H and N; its own record has a doubt; its sort is unchecked against measurements", "r²SCAN": 290.87, "HSE06": 290.88, "PBEsol": 290.82}, {"member": "amorphous SiO₂ with 4.1 Si–CH₃ per nm²", "note": "1s of C in Zr(NEtMe)4 (which has no bond to the surface), bonded to 2 H, N and C; its sort is unchecked against measurements", "r²SCAN": 290.02, "HSE06": 290.06, "PBEsol": 290.0}, {"member": "α-cristobalite SiO₂(101) with 2.4 OSiMe₃ and 2.4 OH per nm²", "note": "1s of C in Zr(NEtMe)4 (which has no bond to the surface), bonded to 3 H and N; its sort is unchecked against measurements", "r²SCAN": 290.0, "HSE06": 290.02, "PBEsol": 289.94}]}]}